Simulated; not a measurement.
{"formula": "Al2O3", "space_group": "Pnnm", "property": "Bader charges", "method": {"name": "r²SCAN, with Bader's analysis of the density", "program": "our DFT code", "known_error": "In our tests on over 100 crystals, our DFT code's and VASP's mean charges of an element differed by 0.01 e in the median, and by about 0.3 e at most, in perchlorates, where our DFT code's match a calculation with all the electrons."}, "notes": ["A Bader charge is not an oxidation state: in a salt it's usually smaller, and in an alloy it also counts how the atoms share the space.", "Our own script averages the atoms' charges, and gives any maximum of the density on a bond between two like atoms of a non-metal or metalloid to those atoms.", "The remaining notes are on the crystal's structure and ground state.", "The gap in r²SCAN is typically 20 to 30% too narrow, by our tests."], "caution": "The crystal's structure or ground state is in some doubt; see the notes after the results.", "values": {"mean_charges_e": {"Al": 2.57, "O": -1.72}, "mean_basin_volumes_Å3": {"Al": 3.6, "O": 19.0}}, "structure": {"cell": {"a": 4.629, "b": 9.611, "c": 2.996}, "sites": [["Al", "4g", -0.0846, 0.1692, 0], ["O", "2a", 0, 0, 0], ["O", "4g", 0.2332, 0.2773, 0]], "relaxed_in": "r²SCAN", "starting_structure": "a calculated one from the Materials Project"}, "ground_state": {"method": "r²SCAN", "program": "our DFT code", "energy_above_hull_meV_per_atom": 134, "magnetic_order": "none"}, "notes_on_the_results": {"notes": ["The basins leave out 4% of the cell, where the density is under 0.001 electrons per bohr³.", "The remaining notes are on the crystal's structure and ground state.", "The crystal's relaxation moved far from the starting structure.", "The crystal lies 134 meV per atom above another structure of this formula, a measured one (COD 2300448) in space group R-3c."]}, "run_times": {"this_property": ["Our DFT code, r²SCAN single point with Bader charges (10 atoms, 288 k-points): 17 s on 4 vCPUs (Intel Xeon)."]}}